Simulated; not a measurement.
{"formula": "NaTl3Mn2Cl9", "space_group": "P-3m1", "property": "relaxed structure and formation energy", "method": {"name": "r²SCAN+U+rVV10 (U = 1.7 eV on Mn)", "program": "our DFT code", "known_error": "On oxides and halides with a U in our tests, it missed measured formation enthalpies by 0.03 eV per atom and volumes by 2% on average. Its competing phases and elements may have used any of our builds. Put on one zero, their energies agreed within 0.13 meV per atom in nine of ten, but about one magnetic run in fifty ended in another state."}, "notes": ["A learned potential took the relaxation's first steps, and DFT finished it. No distortion of lower symmetry was looked for, except any that an order of spins or orbitals brings, so the crystal may be unstable against one.", "The values with spin–orbit coupling rest on a further run, with no atom moved and the spins started along c. All the others leave it out. In our tests on six compounds, our DFT code and VASP differed by 0.01 eV per atom on average in the coupling's effect on the formation energy.", "The hull is built from a list of measured and predicted phases of these elements, in the same method. Most of those were relaxed by a learned potential and then loosely by DFT, which in a few left the potential's cell as it was.", "The energies of the metals with a U, and of O₂, F₂ and Cl₂, each have a shift that is fitted to measured formation enthalpies.", "The states at the Fermi level are averaged over about 0.1 eV.", "A label such as Tl1 counts that element's sites, in the structure's order.", "The formation energy is relative to bcc Na, hcp Tl, Mn's fitted energy and Cl₂'s fitted energy.", "Our list of phases has no other structure of this formula, so none was compared.", "r²SCAN+U+rVV10 can choose the wrong magnetic order, or give one to a crystal that really has none."], "caution": "Some of these results are doubtful; see the notes after them.", "values": {"formation_energy_eV_per_atom": -1.42, "energy_above_hull_meV_per_atom": 42, "band_gap_eV": 0.0, "states_at_fermi_level_per_eV_per_atom": 0.14, "unenhanced_sommerfeld_coefficient_mJ_per_K2_per_mol_of_atoms": 0.33, "density_g_per_cm3": 4.73, "volume_Å3_per_atom": 24.94, "magnetic_order": "ferromagnetic", "kind_of_order_is_decided_in_this_method": false, "net_moment_μB_per_formula_unit": 9.0, "formation_energy_with_spin_orbit_eV_per_atom": -1.38, "band_gap_with_spin_orbit_eV": 0.0, "states_at_fermi_level_with_spin_orbit_per_eV_per_atom": 0.14, "dimensions_of_bonding": 3, "is_polar": false, "nearest_neighbours_Å": {"Mn–Cl": 2.39, "Na–Cl": 2.62, "Tl–Cl": 3.46}, "neighbours": {"Na": "6 Cl at 2.62 Å [NaCl₆ octahedron]", "Tl1": "12 Cl (6 at 3.48 and 6 at 3.52 Å) [TlCl₁₂ cuboctahedron]", "Tl2": "12 Cl (3 at 3.46, 6 at 3.53 and 3 at 3.69 Å) [TlCl₁₂ cuboctahedron]", "Mn": "6 Cl (3 at 2.39 and 3 at 2.49 Å) [MnCl₆ octahedron]", "Cl1": "2 Mn at 2.49 Å (180° apart) and 4 Tl (2 at 3.52 and 2 at 3.69 Å)", "Cl2": "1 Mn at 2.39 Å, 1 Na at 2.62 Å and 4 Tl (1 at 3.46, 1 at 3.48 and 2 at 3.53 Å)"}, "lowest_mixture_of_other_formulas": [{"formula": "TlMnCl3", "space_group": "Pnma", "share_of_atoms": 0.667, "formation_energy_eV_per_atom": -1.48, "structure_is_from": "the Materials Project"}, {"formula": "Na3TlCl6", "space_group": "P-31c", "share_of_atoms": 0.222, "formation_energy_eV_per_atom": -1.598, "structure_is_by_analogy": true}, {"formula": "Tl2Cl3", "space_group": "Pnma", "share_of_atoms": 0.111, "formation_energy_eV_per_atom": -1.08, "structure_is_from": "the Materials Project"}], "energy_above_that_mixture_meV_per_atom": 42}, "structure": {"cell": {"a": 7.043, "c": 8.706}, "sites": [["Na", "1a", 0, 0, 0], ["Tl", "1b", 0, 0, 0.5], ["Tl", "2d", "1/3", "2/3", 0.1461], ["Mn", "2d", "1/3", "2/3", 0.6646], ["Cl", "3f", 0.5, 0, 0.5], ["Cl", "6i", 0.1718, 0.8282, 0.8195]], "relaxed_in": "r²SCAN+U+rVV10 (U = 1.7 eV on Mn)", "before_relaxation": {"source": "a calculated one from the Alexandria database", "space_group": "P-3m1", "cell": {"a": 7.143, "c": 8.882}, "sites": [["Na", "1a", 0, 0, 0], ["Tl", "1b", 0, 0, 0.5], ["Tl", "2d", "1/3", "2/3", 0.1558], ["Mn", "2d", "1/3", "2/3", 0.6641], ["Cl", "3f", 0.5, 0, 0.5], ["Cl", "6i", 0.1737, 0.8263, 0.8145]]}}, "notes_on_the_results": {"notes": ["Through its 6 Cl, Na shares faces with 8 Tl, and corners with 6 Mn. Through its 12 Cl, Tl1 shares faces with 2 Na, 6 Tl and 6 Mn, and corners with 12 Tl. Through its 12 Cl, Tl2 shares faces with 3 Na, 6 Tl and 5 Mn, and corners with 12 Tl. Through its 6 Cl, Mn shares faces with 8 Tl, and corners with 3 Na and 3 Mn (Mn–Cl–Mn 180°).", "The magnetic order is undecided, since the lowest states are too close to rank with confidence.", "The Mn ions lie on a symmetry axis and, by a rough count from the net moment, may have their d level partly filled, and no run started from a Jahn–Teller distortion that alternates from ion to ion. So r²SCAN+U+rVV10 could have missed a gap that needs such a distortion, or an order of the orbitals or charges.", "Occupations of the d shells' natural orbitals, out of 1 for each spin, with U = 1.7 eV on Mn: Mn, majority 1.00 × 3, 0.91 × 2 and minority 0.13 × 2, 0.04 × 3.", "The electrons with a U may settle in several states, and this is the lowest that a search found in this cell.", "Its Fermi level lies about 0.2 eV below a gap of about 3.1 eV, with 1 hole between them for every 15 atoms.", "The crystal comes out as a metal with its U, which suits insulators: a U favours moments, and an order of charges or orbitals that would open a gap can be missed."]}, "run_times": {"relaxation_and_ground_state": ["The learned potential PET-OMat, first guess at the structure, which DFT may not use (15 atoms): 6 s on 4 vCPUs (AMD EPYC).", "Our DFT code, r²SCAN+U+rVV10 single point, 6 runs (15 atoms, spin-polarised): from 10 s (18 k-points, light settings) to 20 s (4×4×4 k-mesh, light settings) on 4 vCPUs (Intel Xeon), summing to 82 s.", "Our DFT code, r²SCAN+U+rVV10 single point, 7 runs (spin-polarised, light settings): from 11 s (30 atoms, 32 k-points) to 58 s (60 atoms, 16 k-points) on 16 vCPUs (Intel Xeon), summing to 2.5 min.", "Our DFT code, r²SCAN+U+rVV10 search for the lowest filling of the orbitals, 2 runs (15 atoms, 9 k-points, spin-polarised, light settings): 19 to 20 s each on 4 vCPUs (Intel Xeon).", "Our DFT code, r²SCAN+U+rVV10 relaxation, 3 runs (spin-polarised): from 15 s (15 atoms, 288 k-points, 2 steps) to 33 s (30 atoms, 144 k-points, 2 steps) on 16 vCPUs (Intel Xeon), summing to 72 s.", "Our DFT code, r²SCAN+U+rVV10 single point with band energies, 2 runs (15 atoms, 288 k-points, spin-polarised): 25 s (bands at 30 k-points) and 33 s (bands at 104 k-points) on 16 vCPUs (Intel Xeon).", "Our DFT code, r²SCAN+U+rVV10 single point with density of states (15 atoms, 4×4×4 k-mesh, 8×8×8 k-mesh for the density of states, spin-polarised): 18 s on 16 vCPUs (Intel Xeon).", "Our DFT code, r²SCAN+U+rVV10+SOC single point with density of states (15 atoms, 4×4×4 k-mesh, 8×8×8 k-mesh for the density of states): 47 s on 16 vCPUs (Intel Xeon).", "Together these used 1.7 vCPU-hours."]}}